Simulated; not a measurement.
{"formula": "YIn2AlSe6", "space_group": "C2/c", "property": "spin–orbit splittings at the band edges", "method": {"name": "r²SCAN with spin–orbit coupling", "program": "dft", "known_error": "In our tests on 11 semiconductors with no atom heavier than tellurium, r²SCAN's split-off energies were typically 5% under the measured ones (in Carrier and Wei, arXiv:cond-mat/0403409), while its gaps are usually too narrow, and its spin splittings have had only one test against measurement (Sakano et al., arXiv:1205.3005)."}, "notes": ["The bands, and so the gap, were made self-consistent with spin–orbit coupling, with no atom moved.", "The crystal has an inversion, which with time reversal keeps every level twofold, so no band's spins are split.", "Coordinates of k are in the reciprocal axes of the conventional cell.", "The remaining notes are on the crystal's structure and ground state.", "The gap in r²SCAN+rVV10 is typically 20 to 30% too narrow, by our tests."], "caution": "The crystal's structure or ground state is in some doubt; see the notes after the results.", "structure": {"cell": {"a": 12.682, "b": 13.592, "c": 6.95, "beta": 111.09}, "sites": [["Y", "4e", 0, 0.0944, 0.25], ["In", "8f", 0.112, 0.4113, 0.1499], ["Al", "4e", 0, 0.8308, 0.25], ["Se", "8f", 0.1271, 0.2263, 0.079], ["Se", "8f", 0.1326, 0.0646, 0.6712], ["Se", "8f", 0.1212, 0.4091, 0.5345]], "relaxed_in": "r²SCAN+rVV10", "starting_structure": "a calculated one from the Alexandria database"}, "values": {"r²SCAN_gap_without_the_coupling_eV": 1.61, "r²SCAN_gap_with_the_coupling_eV": 1.58, "valence_top_at": "Γ", "conduction_bottom_at": "zone-boundary point k = (0, 1, 0)", "valence_spin_splitting_meV": 0, "valence_spin_splitting_coefficient_α_eV_Å": 0, "conduction_spin_splitting_meV": 0, "conduction_spin_splitting_coefficient_α_eV_Å": 0}, "ground_state": {"method": "r²SCAN+rVV10", "program": "dft", "energy_above_hull_meV_per_atom": 77, "magnetic_order": "none"}, "notes_on_the_results": {"notes": ["Without the coupling, neither edge is a threefold level that lies clear of the other bands, so no split-off energy is given.", "The remaining notes are on the crystal's structure and ground state.", "The crystal's strongest bonds, judged by their lengths, formed layers before its relaxation, and now form a three-dimensional network."]}, "run_times": {"this_property": ["r²SCAN single point (20 atoms, 24 k-points): 16 s on 4 vCPUs (AMD EPYC).", "r²SCAN single point (20 atoms, 75 k-points): 10 s on 16 vCPUs (AMD EPYC).", "r²SCAN single point with band energies, 2 runs (20 atoms, 24 k-points): 15 s (bands at 21 k-points) and 26 s (bands at 61 k-points) on 16 vCPUs (AMD EPYC).", "r²SCAN+SOC single point with band energies (20 atoms, 24 k-points, with a search for the band edges over many further k-points): 30 s on 16 vCPUs (AMD EPYC).", "Together these used 23 vCPU-minutes."]}}